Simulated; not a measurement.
{"material": "amorphous Y₀.₆Ga₀.₄O₁.₅ on Ge", "family": "amorphous insulators on silicon, germanium and other cubic channels", "design": {"channel": "Ge", "host": "Y", "guest": "Ga", "share": 0.4, "nitrogen": 0}, "what": "one periodic stack of amorphous Y₀.₆Ga₀.₄O₁.₅ and Ge(001), with two interfaces", "formula": "Ga21Y31Ge88O94", "method": "A stack is periodic, with two abrupt interfaces on Ge(001), and has no native oxide, interlayer, hydrogen or fixed charge. The insulator has just enough extra anions to take the electrons of the faces' cut bonds. The insulator was melted and quenched between the faces by the learned potential PET-MAD, with every mass set to 25 u, under restraints that keep the channel whole, its back bonds free of anions, the anions apart and the film unpolarised. Then r²SCAN relaxed it for up to about eight steps at one k-point, with the channel's inner planes held, and lined up the two sides by the potentials at their atoms. The insulator's edges are medians over 6 cells of the glass alone, which PET-MAD quenched and r²SCAN relaxed. They are from PBE0 with 1/ε∞ of exact exchange, in one snapshot of PET-MAD's zero-point and 300 K vibrations. The channel's edges are HSE06's at r²SCAN's lattice, with the valence edge raised as spin–orbit coupling raises r²SCAN's. The code is our DFT code, but for the channel's lattice and spin–orbit shift and the glass's ε∞, which are VASP's.", "check_against_measurements": {"summary": "This method failed its check, against internal photoemission from one group on 12 channels and photoemission from seven groups on silicon. Between channels, a change in the insulator's conduction edge over the channel's valence edge was 0.68 eV off (root mean square), where 0.5 was allowed and predicting no change gives 0.70. A change of insulator was 0.69 eV off for electrons, against 0.64, and 0.87 for holes, against 0.92. Without silica, both were about twice as far off as predicting no change. Against internal photoemission, the conduction edges of insulators other than silica lay 0.5 eV too low on silicon, on average, and 0.5 eV too high on germanium. Barriers for holes were 0.7 eV too high on average, and Al₂O₃'s and HfO₂'s on silicon 0.9 to 2.3 eV too high. Nine of the alloy channels weren't compared, SiGe among them. The channel's gap, which the barrier for electrons subtracts, is unchecked, as are the density, the permittivity and the bonds.", "properties": {}}, "caveats": ["The potential feels no long-range field, and it sets where the ions near the interface end up, and so the interface's dipole. Melting eight pairs again in r²SCAN moved their mean barriers by up to 0.7 eV, and the standard errors leave that out.", "A stack has a gap if r²SCAN gives it over 0.3 eV at its one k-point. The others are averaged in, and the mean is unsound if they are the majority.", "By our own rule, a cell is partly crystallised if its cations' strongest Bragg peak is over half a perfect crystal's. Glassy ones have 0.15 to 0.4 of it, and some lie between.", "The hybrid's gaps of these glasses can miss those of real films by about 2 eV either way. Silica's is 9.9 eV against a measured 8.9 (Afanas'ev and Stesmans, 2000)."], "this_stack": {"electron_barrier_ev": 1.491, "hole_barrier_ev": 3.373, "r2scan_gap_at_one_k_point_ev": 0.418}, "mean_of_all_stacks": {"electron_barrier_ev": 1.95, "hole_barrier_ev": 2.913, "percent_with_a_gap": 100.0}, "partly_crystallised": false, "strongest_bragg_peak_of_the_cations": 0.202, "mean_atom_of_the_channel_faces": {"bonds_to_insulator_anions": 2.125, "bonds_to_insulator_cations": 0.0, "bonds_along_the_face": 0.125, "share_with_under_four_bonds": 0.0}, "largest_force_left_ev_angstrom": 0.153, "quench_ps": 13.8, "structure_from_learned_potential": {"lattice_angstrom": [[11.361, 0.0, 0.0], [0.0, 11.361, 0.0], [0.0, 0.0, 32.777]], "sites_fractional": [["Ge", 0.0046, 0.994, 0.4228], ["Ge", 0.1684, 0.233, 0.4502], ["Ge", 0.0473, 0.5595, 0.4349], ["Ge", 0.221, 0.7089, 0.4265], ["Ge", 0.5248, 0.0204, 0.4354], ["Ge", 0.7389, 0.2296, 0.4285], ["Ge", 0.5393, 0.5117, 0.4511], ["Ge", 0.7252, 0.7319, 0.4362], ["Ge", 0.1219, 0.3799, 0.394], ["Ge", 0.3645, 0.1381, 0.3965], ["Ge", 0.1312, 0.8644, 0.3843], ["Ge", 0.3839, 0.6065, 0.3907], ["Ge", 0.613, 0.3773, 0.3931], ["Ge", 0.8749, 0.1231, 0.3846], ["Ge", 0.6265, 0.8754, 0.391], ["Ge", 0.877, 0.6267, 0.3934], ["Ge", 0.0018, 0.2552, 0.3469], ["Ge", 0.2591, 0.0032, 0.3476], ["Ge", 0.994, 0.7469, 0.3454], ["Ge", 0.2507, 0.4949, 0.347], ["Ge", 0.4945, 0.2471, 0.3486], ["Ge", 0.7474, 0.9963, 0.3456], ["Ge", 0.496, 0.7497, 0.3481], ["Ge", 0.749, 0.4984, 0.3497], ["Ge", 0.125, 0.125, 0.3033], ["Ge", 0.375, 0.375, 0.3033], ["Ge", 0.125, 0.625, 0.3033], ["Ge", 0.375, 0.875, 0.3033], ["Ge", 0.625, 0.125, 0.3033], ["Ge", 0.875, 0.375, 0.3033], ["Ge", 0.625, 0.625, 0.3033], ["Ge", 0.875, 0.875, 0.3033], ["Ge", 0.0, 0.0, 0.26], ["Ge", 0.25, 0.25, 0.26], ["Ge", 0.0, 0.5, 0.26], ["Ge", 0.25, 0.75, 0.26], ["Ge", 0.5, 0.0, 0.26], ["Ge", 0.75, 0.25, 0.26], ["Ge", 0.5, 0.5, 0.26], ["Ge", 0.75, 0.75, 0.26], ["Ge", 0.125, 0.375, 0.2166], ["Ge", 0.375, 0.125, 0.2166], ["Ge", 0.125, 0.875, 0.2166], ["Ge", 0.375, 0.625, 0.2166], ["Ge", 0.625, 0.375, 0.2166], ["Ge", 0.875, 0.125, 0.2166], ["Ge", 0.625, 0.875, 0.2166], ["Ge", 0.875, 0.625, 0.2166], ["Ge", 0.0, 0.25, 0.1733], ["Ge", 0.25, 0.0, 0.1733], ["Ge", 0.0, 0.75, 0.1733], ["Ge", 0.25, 0.5, 0.1733], ["Ge", 0.5, 0.25, 0.1733], ["Ge", 0.75, 0.0, 0.1733], ["Ge", 0.5, 0.75, 0.1733], ["Ge", 0.75, 0.5, 0.1733], ["Ge", 0.125, 0.125, 0.13], ["Ge", 0.375, 0.375, 0.13], ["Ge", 0.125, 0.625, 0.13], ["Ge", 0.375, 0.875, 0.13], ["Ge", 0.625, 0.125, 0.13], ["Ge", 0.875, 0.375, 0.13], ["Ge", 0.625, 0.625, 0.13], ["Ge", 0.875, 0.875, 0.13], ["Ge", 0.0088, 0.9954, 0.0851], ["Ge", 0.2473, 0.252, 0.0861], ["Ge", 0.0014, 0.498, 0.0868], ["Ge", 0.2507, 0.7479, 0.0821], ["Ge", 0.5044, 0.0021, 0.0858], ["Ge", 0.7531, 0.2444, 0.086], ["Ge", 0.5012, 0.5016, 0.086], ["Ge", 0.7575, 0.7444, 0.0841], ["Ge", 0.1503, 0.4012, 0.0433], ["Ge", 0.3855, 0.1362, 0.0443], ["Ge", 0.1443, 0.8877, 0.0361], ["Ge", 0.3857, 0.6266, 0.0381], ["Ge", 0.6323, 0.3806, 0.0448], ["Ge", 0.8879, 0.1236, 0.0431], ["Ge", 0.6396, 0.8865, 0.0423], ["Ge", 0.9083, 0.6424, 0.0399], ["Ge", 0.0106, 0.2702, 0.0077], ["Ge", 0.2981, 0.004, 0.9936], ["Ge", 0.0157, 0.818, 0.9801], ["Ge", 0.3163, 0.5146, 0.9766], ["Ge", 0.4924, 0.2785, 0.0009], ["Ge", 0.7905, 0.9811, 0.9965], ["Ge", 0.509, 0.7728, 0.9985], ["Ge", 0.7829, 0.4879, 0.0067], ["O", 0.3648, 0.3807, 0.8812], ["O", 0.8868, 0.1979, 0.6107], ["O", 0.7334, 0.6575, 0.74], ["O", 0.7511, 0.3282, 0.5521], ["O", 0.1803, 0.6256, 0.696], ["O", 0.6443, 0.1167, 0.4535], ["Ga", 0.1786, 0.9392, 0.5737], ["Ga", 0.8522, 0.6381, 0.7031], ["Y", 0.4912, 0.342, 0.6689], ["O", 0.5704, 0.7349, 0.9496], ["O", 0.6564, 0.6121, 0.6444], ["O", 0.0475, 0.3969, 0.5631], ["O", 0.1532, 0.7883, 0.5906], ["Y", 0.9094, 0.3947, 0.5136], ["O", 0.5993, 0.0506, 0.7748], ["Y", 0.9803, 0.088, 0.9146], ["O", 0.8688, 0.495, 0.6771], ["Ga", 0.0662, 0.5407, 0.9347], ["O", 0.0148, 0.6993, 0.8234], ["Ga", 0.9222, 0.861, 0.7176], ["O", 0.5659, 0.2048, 0.962], ["O", 0.8145, 0.2381, 0.8996], ["Ga", 0.8334, 0.3668, 0.9327], ["O", 0.6774, 0.7624, 0.5709], ["O", 0.116, 0.1998, 0.8792], ["Y", 0.2374, 0.2591, 0.9252], ["O", 0.6996, 0.2731, 0.7857], ["O", 0.0307, 0.6934, 0.9465], ["Y", 0.7054, 0.8137, 0.6358], ["O", 0.4781, 0.3977, 0.8018], ["Y", 0.754, 0.4769, 0.606], ["O", 0.501, 0.6429, 0.7719], ["O", 0.6523, 0.4409, 0.8681], ["O", 0.5584, 0.2044, 0.8601], ["O", 0.2846, 0.0829, 0.948], ["O", 0.5258, 0.9704, 0.8883], ["Ga", 0.5129, 0.3599, 0.8588], ["O", 0.8906, 0.4879, 0.8174], ["Ga", 0.3178, 0.5623, 0.679], ["O", 0.0169, 0.9776, 0.8582], ["Y", 0.4256, 0.8206, 0.911], ["O", 0.3319, 0.9883, 0.5557], ["Y", 0.4853, 0.6328, 0.6041], ["O", 0.2753, 0.7676, 0.4743], ["Ga", 0.6056, 0.3956, 0.5331], ["O", 0.9489, 0.4546, 0.9077], ["Y", 0.2177, 0.3692, 0.5288], ["O", 0.1232, 0.0794, 0.4458], ["O", 0.6054, 0.0591, 0.5687], ["Y", 0.7894, 0.1244, 0.7554], ["Y", 0.5714, 0.6151, 0.707], ["Ga", 0.3957, 0.5176, 0.7756], ["O", 0.5244, 0.2594, 0.5286], ["O", 0.6502, 0.4711, 0.4863], ["O", 0.281, 0.1999, 0.4867], ["O", 0.5087, 0.8502, 0.6185], ["O", 0.8132, 0.2634, 0.4737], ["Y", 0.4792, 0.0511, 0.8296], ["O", 0.9559, 0.711, 0.7417], ["O", 0.2525, 0.2565, 0.5793], ["Ga", 0.9162, 0.0448, 0.5939], ["Ga", 0.3366, 0.647, 0.5089], ["O", 0.852, 0.5625, 0.5551], ["O", 0.06, 0.2139, 0.9602], ["Ga", 0.5311, 0.0925, 0.7221], ["O", 0.885, 0.3642, 0.9875], ["O", 0.8634, 0.8424, 0.9899], ["Ga", 0.959, 0.9182, 0.5145], ["O", 0.271, 0.5646, 0.8049], ["Y", 0.2259, 0.9754, 0.7265], ["Y", 0.5258, 0.8834, 0.551], ["Y", 0.4216, 0.1626, 0.574], ["O", 0.1862, 0.4475, 0.9515], ["Y", 0.124, 0.6437, 0.768], ["Ga", 0.9593, 0.5644, 0.861], ["Y", 0.3038, 0.5628, 0.8731], ["O", 0.802, 0.9739, 0.6248], ["O", 0.2097, 0.8266, 0.7708], ["O", 0.4951, 0.1878, 0.6337], ["Ga", 0.5292, 0.7196, 0.8202], ["O", 0.475, 0.9655, 0.4834], ["O", 0.43, 0.9715, 0.7158], ["Y", 0.1137, 0.7784, 0.6547], ["O", 0.2629, 0.7969, 0.8677], ["Ga", 0.7935, 0.7073, 0.5367], ["Y", 0.0761, 0.257, 0.6102], ["Y", 0.627, 0.8659, 0.7561], ["Y", 0.8328, 0.6754, 0.7998], ["O", 0.5897, 0.6491, 0.4318], ["Ga", 0.057, 0.4996, 0.6783], ["O", 0.3422, 0.6196, 0.937], ["O", 0.9356, 0.2053, 0.7972], ["O", 0.3879, 0.3696, 0.9722], ["O", 0.3841, 0.4775, 0.6371], ["O", 0.1136, 0.5858, 0.882], ["Y", 0.2761, 0.9961, 0.4887], ["O", 0.1499, 0.1384, 0.7529], ["O", 0.0761, 0.3094, 0.4853], ["O", 0.6732, 0.1041, 0.6969], ["O", 0.2883, 0.03, 0.8199], ["O", 0.0568, 0.9213, 0.6997], ["O", 0.3979, 0.8806, 0.9765], ["Y", 0.043, 0.2882, 0.7355], ["O", 0.7345, 0.7617, 0.488], ["O", 0.6339, 0.4228, 0.7192], ["Ga", 0.2901, 0.8659, 0.8167], ["O", 0.1174, 0.9495, 0.5208], ["O", 0.3992, 0.4826, 0.7205], ["Y", 0.6393, 0.1157, 0.9141], ["O", 0.7316, 0.4866, 0.953], ["O", 0.0953, 0.3423, 0.6697], ["O", 0.4536, 0.8598, 0.8083], ["O", 0.6875, 0.3347, 0.6477], ["O", 0.4317, 0.7161, 0.5459], ["O", 0.0796, 0.0437, 0.6016], ["O", 0.5813, 0.4896, 0.5768], ["O", 0.8135, 0.9286, 0.75], ["O", 0.4082, 0.5197, 0.481], ["Y", 0.0658, 0.8034, 0.8808], ["O", 0.4912, 0.6622, 0.87], ["Y", 0.8107, 0.3251, 0.8347], ["Ga", 0.7727, 0.3683, 0.6945], ["O", 0.5949, 0.8136, 0.6943], ["O", 0.8668, 0.2544, 0.7137], ["Y", 0.0555, 0.6227, 0.5645], ["O", 0.8696, 0.0364, 0.5388], ["O", 0.83, 0.6607, 0.8746], ["O", 0.2218, 0.5632, 0.535], ["O", 0.2717, 0.8826, 0.6678], ["O", 0.7937, 0.0353, 0.9453], ["O", 0.9263, 0.9163, 0.4598], ["Y", 0.6941, 0.1397, 0.6307], ["Ga", 0.4335, 0.8558, 0.6698], ["O", 0.4721, 0.2403, 0.7292], ["O", 0.0488, 0.5936, 0.6314], ["O", 0.9386, 0.7797, 0.5424], ["O", 0.0452, 0.9175, 0.9386], ["Ga", 0.5703, 0.3314, 0.7619], ["O", 0.6778, 0.7758, 0.8138], ["O", 0.0518, 0.479, 0.737], ["Y", 0.7069, 0.1529, 0.522], ["Y", 0.1037, 0.1106, 0.8212], ["Y", 0.6682, 0.6075, 0.9038], ["O", 0.9923, 0.5492, 0.4846], ["O", 0.8766, 0.7695, 0.6705], ["O", 0.4185, 0.6866, 0.6697]]}, "structure_after_r2scan": {"lattice_angstrom": [[11.361, 0.0, 0.0], [0.0, 11.361, 0.0], [0.0, 0.0, 32.777]], "sites_fractional": [["Ge", 0.9954, 0.9972, 0.424], ["Ge", 0.1532, 0.2368, 0.4527], ["Ge", 0.0369, 0.5623, 0.4376], ["Ge", 0.2018, 0.7163, 0.4306], ["Ge", 0.5133, 0.0267, 0.4359], ["Ge", 0.7306, 0.2305, 0.4298], ["Ge", 0.5395, 0.508, 0.4535], ["Ge", 0.7123, 0.7334, 0.4368], ["Ge", 0.1144, 0.3836, 0.3975], ["Ge", 0.3575, 0.1447, 0.3969], ["Ge", 0.1246, 0.87, 0.3839], ["Ge", 0.3558, 0.6415, 0.3848], ["Ge", 0.6072, 0.3782, 0.3936], ["Ge", 0.8701, 0.1281, 0.385], ["Ge", 0.6222, 0.8837, 0.3932], ["Ge", 0.8697, 0.631, 0.3953], ["Ge", 0.0022, 0.2571, 0.3472], ["Ge", 0.2597, 0.0049, 0.3477], ["Ge", 0.9912, 0.7446, 0.3458], ["Ge", 0.2483, 0.4898, 0.3484], ["Ge", 0.4925, 0.244, 0.3483], ["Ge", 0.7466, 0.9967, 0.3456], ["Ge", 0.5032, 0.7557, 0.3476], ["Ge", 0.7481, 0.4984, 0.3504], ["Ge", 0.125, 0.125, 0.3033], ["Ge", 0.375, 0.375, 0.3033], ["Ge", 0.125, 0.625, 0.3033], ["Ge", 0.375, 0.875, 0.3033], ["Ge", 0.625, 0.125, 0.3033], ["Ge", 0.875, 0.375, 0.3033], ["Ge", 0.625, 0.625, 0.3033], ["Ge", 0.875, 0.875, 0.3033], ["Ge", 0.0, 0.0, 0.26], ["Ge", 0.25, 0.25, 0.26], ["Ge", 0.0, 0.5, 0.26], ["Ge", 0.25, 0.75, 0.26], ["Ge", 0.5, 0.0, 0.26], ["Ge", 0.75, 0.25, 0.26], ["Ge", 0.5, 0.5, 0.26], ["Ge", 0.75, 0.75, 0.26], ["Ge", 0.125, 0.375, 0.2166], ["Ge", 0.375, 0.125, 0.2166], ["Ge", 0.125, 0.875, 0.2166], ["Ge", 0.375, 0.625, 0.2166], ["Ge", 0.625, 0.375, 0.2166], ["Ge", 0.875, 0.125, 0.2166], ["Ge", 0.625, 0.875, 0.2166], ["Ge", 0.875, 0.625, 0.2166], ["Ge", 0.0, 0.25, 0.1733], ["Ge", 0.25, 0.0, 0.1733], ["Ge", 0.0, 0.75, 0.1733], ["Ge", 0.25, 0.5, 0.1733], ["Ge", 0.5, 0.25, 0.1733], ["Ge", 0.75, 0.0, 0.1733], ["Ge", 0.5, 0.75, 0.1733], ["Ge", 0.75, 0.5, 0.1733], ["Ge", 0.125, 0.125, 0.13], ["Ge", 0.375, 0.375, 0.13], ["Ge", 0.125, 0.625, 0.13], ["Ge", 0.375, 0.875, 0.13], ["Ge", 0.625, 0.125, 0.13], ["Ge", 0.875, 0.375, 0.13], ["Ge", 0.625, 0.625, 0.13], ["Ge", 0.875, 0.875, 0.13], ["Ge", 0.0061, 0.9968, 0.0857], ["Ge", 0.2457, 0.2535, 0.0866], ["Ge", 0.9996, 0.4999, 0.0867], ["Ge", 0.2495, 0.7492, 0.0831], ["Ge", 0.5021, 0.0025, 0.0867], ["Ge", 0.7498, 0.2464, 0.0866], ["Ge", 0.499, 0.503, 0.0868], ["Ge", 0.755, 0.7461, 0.0845], ["Ge", 0.1437, 0.3985, 0.0427], ["Ge", 0.381, 0.1343, 0.0452], ["Ge", 0.1368, 0.8843, 0.0371], ["Ge", 0.3803, 0.6247, 0.0391], ["Ge", 0.626, 0.3794, 0.0452], ["Ge", 0.8808, 0.1227, 0.044], ["Ge", 0.6328, 0.8849, 0.0428], ["Ge", 0.9023, 0.6419, 0.0398], ["Ge", 0.0024, 0.2679, 0.0088], ["Ge", 0.2889, 0.0022, 0.9959], ["Ge", 0.0036, 0.8091, 0.9834], ["Ge", 0.2974, 0.507, 0.9809], ["Ge", 0.4849, 0.277, 0.0021], ["Ge", 0.7819, 0.9806, 0.9981], ["Ge", 0.4994, 0.7719, 0.0002], ["Ge", 0.7776, 0.4866, 0.0079], ["O", 0.3546, 0.3809, 0.8827], ["O", 0.881, 0.2002, 0.6137], ["O", 0.7183, 0.6704, 0.7424], ["O", 0.7431, 0.3267, 0.5559], ["O", 0.1649, 0.6298, 0.6953], ["O", 0.6352, 0.1197, 0.4548], ["Ga", 0.1679, 0.9396, 0.5741], ["Ga", 0.8347, 0.6458, 0.7046], ["Y", 0.4844, 0.3507, 0.6678], ["O", 0.5576, 0.7347, 0.9509], ["O", 0.6501, 0.6196, 0.6481], ["O", 0.0358, 0.4, 0.5653], ["O", 0.1389, 0.7886, 0.5907], ["Y", 0.8963, 0.3979, 0.5156], ["O", 0.5824, 0.0521, 0.7747], ["Y", 0.9699, 0.082, 0.9171], ["O", 0.8586, 0.5011, 0.6812], ["Ga", 0.0542, 0.5354, 0.9351], ["O", 0.0044, 0.6991, 0.8248], ["Ga", 0.9102, 0.8647, 0.7202], ["O", 0.556, 0.206, 0.9621], ["O", 0.8001, 0.2377, 0.9008], ["Ga", 0.8217, 0.3656, 0.9337], ["O", 0.6649, 0.763, 0.5733], ["O", 0.1047, 0.1944, 0.8809], ["Y", 0.226, 0.2548, 0.9264], ["O", 0.6856, 0.2755, 0.787], ["O", 0.0207, 0.6878, 0.9481], ["Y", 0.6906, 0.8225, 0.6376], ["O", 0.4645, 0.3984, 0.8025], ["Y", 0.7507, 0.4857, 0.6097], ["O", 0.4909, 0.6446, 0.7748], ["O", 0.6388, 0.4429, 0.8699], ["O", 0.5458, 0.2047, 0.861], ["O", 0.274, 0.079, 0.9499], ["O", 0.5118, 0.9717, 0.8893], ["Ga", 0.501, 0.3603, 0.8594], ["O", 0.8748, 0.49, 0.8178], ["Ga", 0.3052, 0.5691, 0.6797], ["O", 0.0032, 0.9731, 0.8609], ["Y", 0.4131, 0.8235, 0.9129], ["O", 0.321, 0.9888, 0.5564], ["Y", 0.478, 0.6382, 0.6053], ["O", 0.2648, 0.7716, 0.477], ["Ga", 0.6, 0.3977, 0.5379], ["O", 0.9364, 0.4508, 0.9074], ["Y", 0.2033, 0.37, 0.5305], ["O", 0.1125, 0.0826, 0.4479], ["O", 0.5933, 0.0601, 0.5689], ["Y", 0.7763, 0.128, 0.7568], ["Y", 0.5571, 0.6222, 0.7092], ["Ga", 0.3832, 0.5211, 0.7773], ["O", 0.5153, 0.2648, 0.5306], ["O", 0.6429, 0.4814, 0.4924], ["O", 0.2667, 0.2053, 0.4893], ["O", 0.4954, 0.8534, 0.6191], ["O", 0.7982, 0.27, 0.4756], ["Y", 0.4641, 0.0527, 0.8305], ["O", 0.943, 0.7125, 0.7433], ["O", 0.2433, 0.2587, 0.5811], ["Ga", 0.9071, 0.048, 0.5953], ["Ga", 0.3299, 0.6469, 0.5089], ["O", 0.839, 0.5654, 0.5559], ["O", 0.0505, 0.2099, 0.9616], ["Ga", 0.5197, 0.0967, 0.7212], ["O", 0.8778, 0.3635, 0.9882], ["O", 0.8513, 0.8411, 0.9914], ["Ga", 0.9474, 0.9227, 0.5152], ["O", 0.26, 0.5688, 0.8073], ["Y", 0.2119, 0.9767, 0.7272], ["Y", 0.5154, 0.8849, 0.5505], ["Y", 0.4121, 0.1639, 0.5744], ["O", 0.1713, 0.4395, 0.9519], ["Y", 0.1126, 0.6453, 0.7695], ["Ga", 0.9485, 0.5623, 0.8612], ["Y", 0.2936, 0.5627, 0.8761], ["O", 0.7905, 0.9791, 0.6257], ["O", 0.1968, 0.8287, 0.7722], ["O", 0.489, 0.1963, 0.6333], ["Ga", 0.5165, 0.7223, 0.8229], ["O", 0.4636, 0.971, 0.4844], ["O", 0.4096, 0.9859, 0.7123], ["Y", 0.0947, 0.783, 0.6544], ["O", 0.2504, 0.7968, 0.8699], ["Ga", 0.7786, 0.7097, 0.5372], ["Y", 0.0675, 0.2594, 0.6117], ["Y", 0.6193, 0.867, 0.7586], ["Y", 0.8214, 0.6809, 0.8021], ["O", 0.5833, 0.6414, 0.4299], ["Ga", 0.0447, 0.5052, 0.6794], ["O", 0.3243, 0.6135, 0.9411], ["O", 0.9184, 0.2026, 0.8005], ["O", 0.375, 0.3652, 0.9751], ["O", 0.3736, 0.4854, 0.6381], ["O", 0.1018, 0.5833, 0.8828], ["Y", 0.2651, 0.0013, 0.4894], ["O", 0.134, 0.1376, 0.7548], ["O", 0.0586, 0.309, 0.4882], ["O", 0.664, 0.1062, 0.6972], ["O", 0.2735, 0.03, 0.8226], ["O", 0.0428, 0.925, 0.701], ["O", 0.3879, 0.879, 0.9789], ["Y", 0.0348, 0.291, 0.7358], ["O", 0.7119, 0.7634, 0.4893], ["O", 0.6239, 0.4318, 0.7215], ["Ga", 0.276, 0.8661, 0.8187], ["O", 0.1063, 0.9517, 0.5215], ["O", 0.3857, 0.4906, 0.7219], ["Y", 0.629, 0.1151, 0.9147], ["O", 0.7236, 0.488, 0.9545], ["O", 0.0827, 0.3469, 0.6707], ["O", 0.4397, 0.861, 0.81], ["O", 0.6825, 0.3408, 0.6501], ["O", 0.4241, 0.7145, 0.5466], ["O", 0.0702, 0.0431, 0.6031], ["O", 0.5748, 0.4882, 0.5827], ["O", 0.8042, 0.9315, 0.7541], ["O", 0.3987, 0.5285, 0.4759], ["Y", 0.0528, 0.7997, 0.8838], ["O", 0.478, 0.6641, 0.8727], ["Y", 0.7977, 0.326, 0.8363], ["Ga", 0.7623, 0.3745, 0.6977], ["O", 0.5781, 0.8223, 0.6966], ["O", 0.8559, 0.2606, 0.7169], ["Y", 0.0444, 0.6255, 0.5635], ["O", 0.8593, 0.0411, 0.5404], ["O", 0.8217, 0.6609, 0.8763], ["O", 0.2154, 0.5633, 0.5356], ["O", 0.2545, 0.8812, 0.6683], ["O", 0.7825, 0.035, 0.947], ["O", 0.9131, 0.9227, 0.4607], ["Y", 0.6871, 0.1476, 0.6312], ["Ga", 0.4179, 0.8616, 0.67], ["O", 0.4647, 0.2471, 0.7276], ["O", 0.0274, 0.5977, 0.6318], ["O", 0.9242, 0.7823, 0.5419], ["O", 0.0333, 0.9121, 0.942], ["Ga", 0.5581, 0.3355, 0.7623], ["O", 0.6653, 0.7792, 0.8176], ["O", 0.0484, 0.48, 0.739], ["Y", 0.6957, 0.1548, 0.5228], ["Y", 0.0865, 0.1072, 0.8229], ["Y", 0.6581, 0.6089, 0.9052], ["O", 0.9874, 0.5528, 0.4883], ["O", 0.8601, 0.7779, 0.673], ["O", 0.4073, 0.6921, 0.671]]}, "definitions": "The barrier for holes is the channel's valence edge less the insulator's, and that for electrons is the insulator's conduction edge less the channel's. By our own rule, the glass's valence edge passes over one filled level for every 20 anions, which in oxides usually puts it 0.2 to 0.7 eV under the highest, and with nitrogen can put it further. Its conduction edge passes over up to as many empty levels that are spread over fewer than ten atoms.", "run_times": ["r²SCAN and HSE06 on the channel's crystal in our DFT code (8 atoms): 44 s on 16 vCPUs (Intel Xeon).", "melt, quench and vibrations of the glass with PET-MAD, 6 runs (105 atoms): 2,072 to 2,583 s each on 4 vCPUs (AMD EPYC).", "r²SCAN relaxation of the glass in our DFT code, 6 runs (105 atoms): 153 to 570 s each on 16 vCPUs (AMD EPYC, Intel Xeon).", "levels of the glass in our DFT code, once with HSE06 and twice with dielectric-dependent PBE0, 6 runs (105 atoms): 259 to 563 s each on 16 vCPUs (AMD EPYC, Intel Xeon).", "melt and quench of the insulator on the channel with PET-MAD, 10 runs (234 atoms): 1,064 to 2,291 s each on 16 vCPUs (AMD EPYC).", "r²SCAN relaxation of the stack in our DFT code, 10 runs (234 atoms): 254 to 407 s each on 16 vCPUs (AMD EPYC, Intel Xeon)."]}